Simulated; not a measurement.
{"formula": "ScInGa2", "space_group": "P4/mmm", "property": "surface energy and work function", "of": {"face": "(1 1 1)", "termination": "ScInGa2, with ScInGa2 at 2.44 Å beneath it as cut"}, "method": {"name": "r²SCAN on a slab", "program": "dft", "known_error": "In our r²SCAN tests, work functions were 0.2 eV too low on average and up to 0.7 (37 faces of 16 crystals), and five elements' mean surface energies within 21% of measurement; compounds' are untested."}, "notes": ["The surface stress is rough: in our test on one face of a metal, it went from 0.8 to 1.9 N/m with the mesh and the thickness.", "The cut breaks 12.9 In–Ga (2.97 Å), 12.9 Sc–Ga (2.97 Å), 6.5 Ga–Ga (3.03 Å) and 6.5 Sc–In (3.03 Å) bonds per nm², for the two new faces together.", "The slab is bare and stoichiometric. A learned potential (PET-OMat) chose its cut and starting positions, from which r²SCAN relaxed it. A reconstruction may have been missed, and no other thickness was tried."], "structure": {"cell": {"a": 4.282, "c": 4.122}, "sites": [["Sc", "1a", 0, 0, 0], ["In", "1c", 0.5, 0.5, 0], ["Ga", "2e", 0, 0.5, 0.5]], "relaxed_in": "r²SCAN", "starting_structure": "a calculated one from the Alexandria database", "slab": {"atoms": 24, "thickness_A": 14.6, "surface_cell": {"a": 5.94, "b": 5.94, "gamma": 61.2}}}, "values": {"surface_energy_J_per_m2": 0.73, "work_function_eV": 4.19, "tensile_surface_stress_averaged_over_directions_N_per_m": 2.6, "outer_atoms_move_out_from_slab_middle_A": {"Sc": -0.12, "In": 0.42, "Ga": 0.11}}, "ground_state": {"method": "r²SCAN", "program": "dft", "energy_above_hull_meV_per_atom": 38, "magnetic_order": "none"}, "run_times": {"this_property": ["The learned potential PET-OMat, first guess at the structure, which DFT may not use (4 atoms): 13 s on 4 vCPUs (AMD EPYC).", "The learned potential PET-OMat, screening and relaxations of candidate slabs, 3 runs (at most 112 atoms): from 29 s (1 face) to 2.1 min (13 faces) on 16 vCPUs (AMD EPYC), summing to 3.1 min.", "r²SCAN relaxation in a fixed cell, 4 runs (cell with vacuum): from 8 s (16 atoms, 81 k-points, 4 steps) to 51 s (32 atoms, 36 k-points, 5 steps) on 16 vCPUs, summing to 2.1 min.", "r²SCAN single point, 3 runs (cell with vacuum): from 14 s (16 atoms, 182 k-points) to 42 s (32 atoms, 81 k-points) on 16 vCPUs, summing to 74 s.", "r²SCAN single point, 5 runs: from 24 s (8 atoms, 1,296 k-points) to 69 s (16 atoms, 169 k-points, cell with vacuum) on 4 vCPUs (Intel Xeon), summing to 3.3 min.", "Together these used 1.9 vCPU-hours.", "These runs were for 4 cuts of its faces together."]}}